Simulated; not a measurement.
{"formula": "GaN", "crystal": "GaN", "space_group": "P6_3mc", "property": "how much a point defect lowers the lattice thermal conductivity", "of": {"defect": "Cu between the atoms", "charge": 1, "unpaired_electrons": 0, "masses_amu": {"Cu": 63.5}, "1e20_per_cm3_as_percent_of_the_atoms": 0.11}, "series": ["Defects between the atoms in GaN, at a charge of +1, as scatterers of heat", "Cu between the atoms in GaN, at each charge, as a scatterer of heat", "Cu between the atoms in different crystals, at a charge of +1, as a scatterer of heat"], "method": {"programs": "VASP 6.6.1 for the forces, phono3py 4.13 for three-phonon scattering and the Boltzmann equation, FourPhonon 1.3 for four-phonon scattering, and our own scripts for the sum over the three lowest branches, isotope scattering (by Tamura's formula), relaxations, force constants and T-matrix", "steps": ["The defect's spin and starting structure were taken from a separate search of ours in VASP, among several structures.", "It was relaxed in r²SCAN in supercells of 72 and 192 sites, and from r²SCAN's structure in HSE06 and in PBEsol in 72, each at that method's own lattice constants, in a uniform background charge. Since one k-point can distort a defect in the small supercell, r²SCAN relaxed it there with 3 symmetric ones, and the force that one alone then leaves was taken out of the other two methods' relaxations. Its distances and stretching constants are given for the large supercell in r²SCAN, and for the small one in the other two.", "In each of those, force constants were calculated for the guest and its first neighbours, and for any far-moved or spin-bearing atoms and their neighbours, by moves of ±0.02 Å, with symmetry used for equivalent atoms. In r²SCAN's small supercell that was done for the nearest 13 atoms, out to about the second neighbours, and every method takes the outer ones' part from there. HSE06 and PBEsol take the change from the small supercell to the large one from r²SCAN. Further out, to about 9 Å, the change in the force constants comes from the defect's strain and the pure crystal's third-order constants.", "Each phonon's rate of scattering is the T-matrix's, which holds to all orders for one defect in an endless crystal (after Mingo and others, 2010). It's averaged over the defect's orientations, multiplied by the concentration, and added to the phonon's other rates. A rate that is given for a frequency is a weighted mean over the phonons within about 12% of it, each scaled to it as the fourth power (or within about 20% and as the square, for the pure crystal's). So near a sharp resonance it can be far from the rate at that very frequency. Mass and bonds interfere, so their separate parts don't add up to the whole. A resonance here is a frequency at which one scattering channel's phase shift rises through an odd multiple of π/2, where that channel scatters as strongly as it can. It may be sharp or very broad, and is counted only if the shift goes on by at least 0.1π before it falls back. The shifts are found with the crystal's spectrum smoothed over about 0.2% of its highest frequency, so a resonance that needs a sharper feature of that spectrum, such as a flat band's edge, isn't counted. In 200 tests on coarser grids of frequencies and wavevectors, 96% gave the same result within 3%. In the others the lowest resonance moved by up to 60%, or was found on only one grid.", "The pure crystal was relaxed in each method, at 0 K and with no thermal expansion. HSE06's was relaxed in r²SCAN with the hybrid's change in the forces and stress added, as found in a supercell of 72 atoms.", "Its harmonic force constants come from moving each atom by ±0.02 Å, in r²SCAN in a supercell of 192 atoms. HSE06's and PBEsol's are those, plus the method's own difference from r²SCAN in 72 atoms. Each supercell has one k-point, away from Γ, and a cutoff of 420 eV. The dipoles' long-range part has VASP's Born charges in PBEsol, and the electronic permittivity in r²SCAN from our DFT code. It's multiplied by 1.05 in HSE06 and 0.91 in PBEsol, as fitted to their distant force constants.", "Its third- and fourth-order constants were fitted to the forces in small, randomly shaken supercells, in r²SCAN and in PBEsol. HSE06 has no fit of its own. It takes r²SCAN's, with the third order multiplied by 0.99, the ratio of the two methods' cubic forces in one shaken supercell.", "The conductivity is the lattice's alone, with three-phonon, four-phonon and natural isotope scattering, and is a mean over directions unless one is named. Relaxation times were summed over a mesh of 10,935 wavevectors, except in the three lowest branches, which our own script summed over 6,000 distinct ones that crowd towards Γ. There the three- and four-phonon rates are interpolated, with the three-phonon ones near Γ calculated on meshes two and four times as fine. For longer waves than were calculated, both are taken to fall as the square of the frequency. What the full solution of the Boltzmann equation adds to the relaxation times' result was taken from a mesh of 2,025 wavevectors, and the tunnelling between branches was added."], "known_error": "This method missed our pass mark against measurements at 300 K. For 11 impurities that give few free carriers, r²SCAN's added thermal resistivity is typically off by a factor of 1.6, either way, where the mark was 1.5. The worst three are off by 2.5 to 3, and the conductivity itself typically by 22%. Of 21 pairs of their samples that differ clearly, 15 are in the right order. A twelfth impurity gave no result. No interstitial is in that check. It's much worse for dopants that give free carriers. For five in Si, 3C-SiC and GaN, the measured added resistivity is typically four times r²SCAN's, and can be far more, probably because the carriers' own scattering is left out. So these values aren't those of a crystal with that many free carriers. The change in the force constants is cut off beyond the nearest atoms, in every method alike. Against r²SCAN's own forces for a frozen sound wave, on ten dopants, that put the bonds' part of the scattering off by about 10% in the middle of the acoustic band, and by a typical factor of 1.5 (2.7 at worst) at the lowest frequencies tested, either way. Against published calculations of 12 defects, r²SCAN's added resistivity is within 40% for nine. For three shallow dopants it's about two to four times smaller than theirs, which we haven't explained."}, "results": {"r²SCAN": {"mean_conductivity_at_300_K_without_free_carriers_W_per_m_K": {"pure": 236, "1e17 per cm³": 236, "1e18 per cm³": 230, "1e19 per cm³": 195, "1e20 per cm³": 105, "1e21 per cm³": 40.0}, "defects_per_cm3_that_lower_it_by": {"a tenth": 4.7e+18, "half": 7.3e+19}, "with_1e20_defects_per_cm3": {"fall_at_300_K_percent": 55, "added_thermal_resistivity_at_300_K_m_K_per_kW": 5.3, "conductivity_at_300_K_with_part_of_the_scattering_W_per_m_K": {"the change of the bonds alone, as if the guest had no mass": 127}, "other_conductivities_W_per_m_K": {"across c, at 300 K": {"pure": 234, "with_defects": 104}, "along c, at 300 K": {"pure": 241, "with_defects": 107}, "at 200 K": {"pure": 388, "with_defects": 150}, "at 400 K": {"pure": 169, "with_defects": 83.5}, "at 600 K": {"pure": 106, "with_defects": 60.9}, "with boundaries that limit free paths to 20 nm, at 300 K": {"pure": 21.3, "with_defects": 15.4}, "with boundaries that limit free paths to 100 nm, at 300 K": {"pure": 61.5, "with_defects": 32.2}, "with boundaries that limit free paths to 1000 nm, at 300 K": {"pure": 147, "with_defects": 59.1}}, "below_which_half_of_the_heat_is_carried_by_relaxation_times_at_300_K": {"frequency_THz": {"pure": 3.5}, "free_path_nm": {"pure": 350}}, "mean_scattering_rates_of_phonons_at_300_K_per_ns": {"1 THz": {"by_the_defects": 0.083, "by_their_bonds_alone": 0.031, "in_the_pure_crystal": 1.3}, "1.5 THz": {"by_the_defects": 0.6, "by_their_bonds_alone": 0.19, "in_the_pure_crystal": 2.2}, "2 THz": {"by_the_defects": 3.6, "by_their_bonds_alone": 0.78, "in_the_pure_crystal": 3.9}, "3 THz": {"by_the_defects": 68, "by_their_bonds_alone": 7.2, "in_the_pure_crystal": 12}, "4 THz": {"by_the_defects": 81, "by_their_bonds_alone": 59, "in_the_pure_crystal": 30}, "6 THz": {"by_the_defects": 82, "by_their_bonds_alone": 92, "in_the_pure_crystal": 27}}}, "lowest_resonance": {"frequency_THz": 2.7}, "the_guest's_neighbours": [{"to": "3 N", "distance_Å": 2.0, "stretching_constant_eV_per_Å2": 6.6}, {"to": "3 Ga", "distance_Å": 2.37, "stretching_constant_eV_per_Å2": 5.3}, {"to": "3 Ga", "distance_Å": 2.4, "stretching_constant_eV_per_Å2": 4.6}], "principal_stiffnesses_against_moving_that_atom_alone_eV_per_Å2": {"Cu": [6.2, 11.1, 11.1]}}, "HSE06": {"mean_conductivity_at_300_K_without_free_carriers_W_per_m_K": {"pure": 234, "1e17 per cm³": 234, "1e18 per cm³": 229, "1e19 per cm³": 196, "1e20 per cm³": 108, "1e21 per cm³": 42.7}, "defects_per_cm3_that_lower_it_by": {"a tenth": 5.2e+18, "half": 8e+19}, "with_1e20_defects_per_cm3": {"fall_at_300_K_percent": 54, "added_thermal_resistivity_at_300_K_m_K_per_kW": 5.0, "conductivity_at_300_K_with_part_of_the_scattering_W_per_m_K": {"the change of the bonds alone, as if the guest had no mass": 132}, "other_conductivities_W_per_m_K": {"across c, at 300 K": {"pure": 235, "with_defects": 109}, "along c, at 300 K": {"pure": 234, "with_defects": 108}, "at 200 K": {"pure": 390, "with_defects": 157}, "at 400 K": {"pure": 167, "with_defects": 85.1}, "at 600 K": {"pure": 104, "with_defects": 61.2}, "with boundaries that limit free paths to 20 nm, at 300 K": {"pure": 21.5, "with_defects": 15.3}, "with boundaries that limit free paths to 100 nm, at 300 K": {"pure": 60.9, "with_defects": 31.4}, "with boundaries that limit free paths to 1000 nm, at 300 K": {"pure": 144, "with_defects": 58.2}}, "below_which_half_of_the_heat_is_carried_by_relaxation_times_at_300_K": {"frequency_THz": {"pure": 3.4}, "free_path_nm": {"pure": 370}}, "mean_scattering_rates_of_phonons_at_300_K_per_ns": {"1 THz": {"by_the_defects": 0.076, "by_their_bonds_alone": 0.029, "in_the_pure_crystal": 1.2}, "1.5 THz": {"by_the_defects": 0.52, "by_their_bonds_alone": 0.18, "in_the_pure_crystal": 2.1}, "2 THz": {"by_the_defects": 2.6, "by_their_bonds_alone": 0.71, "in_the_pure_crystal": 3.9}, "3 THz": {"by_the_defects": 87, "by_their_bonds_alone": 6.4, "in_the_pure_crystal": 12}, "4 THz": {"by_the_defects": 91, "by_their_bonds_alone": 52, "in_the_pure_crystal": 30}, "6 THz": {"by_the_defects": 92, "by_their_bonds_alone": 96, "in_the_pure_crystal": 29}}}, "lowest_resonance": {"frequency_THz": 2.9}, "the_guest's_neighbours": [{"to": "3 N", "distance_Å": 2.0, "stretching_constant_eV_per_Å2": 6.6}, {"to": "6 Ga", "distance_Å": 2.38, "stretching_constant_eV_per_Å2": 5.4}], "principal_stiffnesses_against_moving_that_atom_alone_eV_per_Å2": {"Cu": [6.8, 12.0, 12.0]}}, "PBEsol": {"mean_conductivity_at_300_K_without_free_carriers_W_per_m_K": {"pure": 221, "1e17 per cm³": 220, "1e18 per cm³": 216, "1e19 per cm³": 183, "1e20 per cm³": 101, "1e21 per cm³": 39.1}, "defects_per_cm3_that_lower_it_by": {"a tenth": 5.1e+18, "half": 7.7e+19}, "with_1e20_defects_per_cm3": {"fall_at_300_K_percent": 54, "added_thermal_resistivity_at_300_K_m_K_per_kW": 5.4, "conductivity_at_300_K_with_part_of_the_scattering_W_per_m_K": {"the change of the bonds alone, as if the guest had no mass": 121}, "other_conductivities_W_per_m_K": {"across c, at 300 K": {"pure": 220, "with_defects": 100}, "along c, at 300 K": {"pure": 223, "with_defects": 102}, "at 200 K": {"pure": 367, "with_defects": 145}, "at 400 K": {"pure": 157, "with_defects": 79.4}, "at 600 K": {"pure": 97.0, "with_defects": 57.0}, "with boundaries that limit free paths to 20 nm, at 300 K": {"pure": 20.6, "with_defects": 14.8}, "with boundaries that limit free paths to 100 nm, at 300 K": {"pure": 58.6, "with_defects": 30.4}, "with boundaries that limit free paths to 1000 nm, at 300 K": {"pure": 138, "with_defects": 55.9}}, "below_which_half_of_the_heat_is_carried_by_relaxation_times_at_300_K": {"frequency_THz": {"pure": 3.4}, "free_path_nm": {"pure": 350}}, "mean_scattering_rates_of_phonons_at_300_K_per_ns": {"1 THz": {"by_the_defects": 0.089, "by_their_bonds_alone": 0.033, "in_the_pure_crystal": 1.3}, "1.5 THz": {"by_the_defects": 0.65, "by_their_bonds_alone": 0.21, "in_the_pure_crystal": 2.4}, "2 THz": {"by_the_defects": 3.7, "by_their_bonds_alone": 0.88, "in_the_pure_crystal": 4.1}, "3 THz": {"by_the_defects": 80, "by_their_bonds_alone": 8.7, "in_the_pure_crystal": 13}, "4 THz": {"by_the_defects": 82, "by_their_bonds_alone": 70, "in_the_pure_crystal": 33}, "6 THz": {"by_the_defects": 88, "by_their_bonds_alone": 92, "in_the_pure_crystal": 29}}}, "lowest_resonance": {"frequency_THz": 2.7}, "the_guest's_neighbours": [{"to": "3 N", "distance_Å": 1.99, "stretching_constant_eV_per_Å2": 6.5}, {"to": "3 Ga", "distance_Å": 2.36, "stretching_constant_eV_per_Å2": 5.6}, {"to": "3 Ga", "distance_Å": 2.39, "stretching_constant_eV_per_Å2": 4.8}], "principal_stiffnesses_against_moving_that_atom_alone_eV_per_Å2": {"Cu": [6.6, 11.3, 11.3]}}}, "agreement": "At 300 K, 1e20 of these defects per cm³ lower the mean conductivity by 55% in r²SCAN, 54% in HSE06 and 54% in PBEsol. So the methods agree closely on the added resistivity, whose largest value is 1.09 times the smallest. The lowest resonance is at 2.7 THz in r²SCAN, 2.9 THz in HSE06 and 2.7 THz in PBEsol.", "structure": {"host": {"cell_in_Å": {"r²SCAN": {"a": 3.189, "c": 5.193}, "HSE06": {"a": 3.184, "c": 5.18}, "PBEsol": {"a": 3.181, "c": 5.182}}, "sites_in_r²SCAN": [["Ga", "2b", 0.3333, 0.6667, 0.0], ["N", "2b", 0.3333, 0.6667, 0.3768]], "starting_structure": "a calculated one from the Materials Project"}, "the_guest's_place_in_r²SCAN_as_fractions_of_the_cell": [0.0, 0.0, 0.26], "nearby_atoms_in_r²SCAN_in_Å_from_the_guest_with_x_along_a_and_y_in_the_plane_of_a_and_b": [["Cu", 0.0, 0.0, 0.0], ["N", 0.0, 1.9, 0.62], ["N", -1.64, -0.95, 0.62], ["N", 1.64, -0.95, 0.62], ["Ga", -1.7, 0.98, 1.33], ["Ga", 0.0, -1.96, 1.33], ["Ga", 1.7, 0.98, 1.33], ["Ga", -1.66, -0.96, -1.44], ["Ga", 0.0, 1.92, -1.44], ["Ga", 1.66, -0.96, -1.44], ["N", -1.6, 0.93, -2.01], ["N", 0.0, -1.85, -2.01], ["N", 1.6, 0.93, -2.01]]}, "notes": {"on all the methods": ["These values are for this defect alone, spread at random, with no clusters or precipitates. The higher concentrations may be far more than the crystal can dissolve.", "A charged defect comes with free carriers or with other defects that balance its charge, and their own scattering is left out, as is any heat that carriers conduct. For a shallow dopant, the free carriers can scatter more than the dopant does.", "The charge's pull on the ions is included only within the supercell. In 16 tests in r²SCAN, carrying it on to 11 Å by Coulomb's law typically raised the added resistivity by about 10% (from −4 to +21%), so it's probably a little low here, unless other charges screen that pull. The rates at the lowest frequencies typically rose by half, and at most nearly threefold, while some others fell. In 56 more tests it moved the lowest resonance by over 10% in about a tenth, and at most by a factor of two.", "Spin–orbit coupling is left out.", "In r²SCAN, the added resistivity at 1e20 per cm³ changes by 1.7% without the finest mesh of wavevectors, by relaxation times, and by 0.62% if the second neighbours' own force constants come from the strain alone.", "The pure crystal's own force constants and scattering rates were calculated once beforehand, in 599 core-hours, which the runs below leave out.", "VASP prints its BRMIX warning once in a charged cell's first, rough run, since that starts from neutral atoms' density. That one is harmless."]}, "run_times": ["r²SCAN relaxation in VASP, 2 runs (73 to 193 atoms): 1,308 to 8,493 s each on 32 vCPUs (AMD EPYC, Intel Xeon).", "r²SCAN relaxation in VASP (73 atoms): 930 s on 16 vCPUs (Intel Xeon).", "r²SCAN force constants in VASP, 2 runs (73 atoms): 545 to 4,931 s each on 16 vCPUs (AMD EPYC, Intel Xeon).", "the change in the force constants, and the supercell's stability, 4 runs: 2 s each on 4 vCPUs (AMD EPYC, Intel Xeon).", "r²SCAN force constants in VASP, 4 runs (193 atoms): 2,511 to 5,160 s each on 32 vCPUs (AMD EPYC, Intel Xeon).", "the T-matrix, and the Boltzmann equation in phono3py, 3 runs: 170 to 257 s each on 16 vCPUs (AMD EPYC, Intel Xeon).", "the scattering's phase shifts, for any resonances, 3 runs: 60 to 81 s each on 16 vCPUs (AMD EPYC).", "HSE06 relaxation in VASP (73 atoms): 1,093 s on 32 vCPUs (Intel Xeon).", "HSE06 force constants in VASP, 4 runs (73 atoms): 1,385 to 2,132 s each on 32 vCPUs (AMD EPYC, Intel Xeon).", "PBEsol relaxation in VASP (73 atoms): 255 s on 16 vCPUs (AMD EPYC).", "PBEsol force constants in VASP (73 atoms): 1,500 s on 16 vCPUs (AMD EPYC)."]}